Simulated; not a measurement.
{"material": "amorphous Y₂O₃", "defect": "interstitial Na", "method": "These results are calculated by density functional theory, in the hybrid HSE06 unless a key names another functional. The film is modelled by 6 periodic cells, with no surface, which were chosen from 12 for a low energy and a wide gap. First the learned potential PET-MAD-S 1.6 quenched them from the melt at about 600 K/ps, with springs to keep hot anions from pairing. r²SCAN then aged each by keeping whichever of over 100 local disturbances lowered it, and r²SCAN+rVV10 relaxed it to zero stress. Plain r²SCAN then relaxed its atoms once more. Each site is a random hollow of a cell. The film only relaxes about the defect, and isn't melted or annealed with it, so an impurity that was there during growth may be bonded otherwise. The search can move the defect by a bond or more, and to another place at each charge. Our plane-wave PAW DFT code relaxed each charge at fixed volume and spin, first in r²SCAN (500 eV) from distorted starts and from the neighbouring charges' structures, and then in HSE06 (450 eV) from the best of those, at the k-point (¼, ¼, ¼), with Γ too for the band edges. Spin–orbit coupling and zero-point motion are left out. Charged cells have Kumagai and Oba's correction, and vertical levels that of Gake et al., both in our own code, with the film's dielectric constants from perturbation theory in r²SCAN, at Γ in one to three of its cells.", "known_error": "In our tests, mostly on vacancies, H and main-group guests in oxides and nitrides, a site's thermodynamic level in HSE06 moved by 0.05 eV in VASP at the same structures (root mean square), by 0.2 in a cell four times as large, and by 0.2 with 60% more starts, which moved a mean of six sites by 0.1. Most hardly moved, and a few by 1 eV or more. Those starts moved HSE06's vertical levels by 0.4 eV, and formation energies in both HSE06 and r²SCAN by 0.2, apart from two sites in Si₃N₄. Where we compared them, HSE06's gaps of such cells lay from about 1.5 eV under measured ones (SiO₂ and AlN) to about 1 over (Nb₂O₅), so whether a level near an edge is in a real film's gap isn't settled.", "check_against_measurements": "In HSE06, eleven vertical levels in amorphous oxides were 0.9 eV from measured absorption, photoemission and detrapping energies (root mean square), which misses our bar of 0.6, though an absorption also has the attraction that these leave out. The error in a change was 1.2 eV, against 2.1 for predicting none. HSE06's thermodynamic levels in two silicate glasses failed against redox potentials in melts: under 80% of pairs were in order, and changes were worse than predicting none. A melt compensates each charge and these cells don't, and the errors follow the defect's charge, by about 1 eV for each unit.", "definitions": "A level is the Fermi level at which two relaxed charges are equal in energy, whatever barrier lies between them. A vertical level keeps the atoms of its first charge, and has no attraction between electron and hole. Each method's edges are its own highest filled and lowest empty levels of the same cell with nothing added. They can be tail states, and they and the film's own traps can lie on the miscoordinated atoms that a fast quench leaves. U is the level at which a charge gains an electron less that at which it loses one. It is given only at sites where every carrier is on or beside the defect, and the spin on the Na changes in both steps with no bond between anions made or broken, so its mean needn't be the difference of the mean levels. A carrier counts as spread if under about half of it lies in a sphere of 15 atoms' volume. So small a cell can't hold a shallow, hydrogen-like state. A state with no unpaired electron is spin-restricted. Each method has its own state of each charge, which is the lowest that it found, except that one with a spread carrier has to be 0.7 eV lower to count, and one with a carrier trapped elsewhere 0.5 eV. Charges that weren't tried can be lower, as the film itself can trap further carriers. A bond is any contact within 0.45 Å of the covalent radii's sum that no third atom bridges at over 80°. Formation energies have the Fermi level at the method's own valence edge, and exchange atoms with bcc Na. They leave out what the glass itself gained, where undoing the defect shows a gain. If the Na held all the change, its formal valence would be the charge. An atom's spin or share is that in its Voronoi cell.", "charges_tried": ["+1", "0"], "site": "4 of 6", "place_angstrom": [0.14, 9.97, 7.95], "the_host_cells_atoms_by_number_of_bonds_in_r2scan": {"O": {"3": 7, "4": 48, "5": 8}, "Y": {"5": 6, "6": 29, "7": 7}}, "structure_before_relaxing_made_from_the_r2scan_host": {"lattice_angstrom": [[11.594, -0.158, -0.03], [-0.158, 11.712, -0.091], [-0.03, -0.091, 11.628]], "positions_angstrom": {"O1": [4.39, 6.68, 3.9], "O2": [10.88, 5.79, 2.07], "O3": [1.93, 5.05, 7.48], "O4": [9.68, 0.1, 11.37], "O5": [0.72, 8.98, 9.62], "O6": [5.37, 1.79, 9.56], "O7": [0.29, 10.9, 3.52], "O8": [0.18, 8.76, 1.19], "O9": [7.73, 2.77, 11.01], "O10": [10.01, 2.57, 5.03], "O11": [1.14, 5.57, 4.32], "O12": [6.66, 1.87, 1.87], "O13": [0.48, 2.6, 2.66], "O14": [7.68, 0.02, 6.76], "O15": [8.54, 6.79, 9.41], "O16": [3.58, 3.66, 2.06], "O17": [2.38, 5.71, 10.26], "O18": [1.54, 11.53, 9.18], "O19": [6.56, 8.72, 9.88], "O20": [8.72, 8.84, 0.97], "O21": [1.76, 1.7, 5.58], "O22": [1.97, 10.77, 6.44], "O23": [4.76, 10.24, 6.23], "O24": [10.82, 11.15, 5.95], "O25": [6.28, 10.77, 0.53], "O26": [9.21, 3.2, 2.23], "O27": [9.63, 9.56, 9.36], "O28": [0.84, 0.33, 0.73], "O29": [6.23, 0.5, 4.26], "O30": [7.48, 0.05, 9.66], "O31": [5.68, 4.64, 11.5], "O32": [7.42, 6.74, 3.65], "O33": [5.56, 7.8, 0.81], "O34": [5.82, 6.02, 9.13], "O35": [4.19, 10.88, 9.27], "O36": [10.77, 8.25, 3.87], "O37": [3.43, 8.11, 9.63], "O38": [5.31, 9.52, 3.33], "O39": [3.22, 0.29, 3.03], "O40": [2.27, 8.83, 3.68], "O41": [8.28, 9.53, 3.79], "O42": [7.39, 3.72, 4.83], "O43": [11.19, 6.35, 10.61], "O44": [7.76, 6.03, 6.47], "O45": [10.81, 8.04, 6.69], "O46": [4.17, 4.03, 8.59], "O47": [10.67, 3.0, 10.52], "O48": [2.32, 2.97, 11.19], "O49": [10.62, 0.36, 8.65], "O50": [9.75, 0.49, 2.88], "O51": [7.94, 8.93, 6.53], "O52": [10.19, 5.5, 5.2], "O53": [8.29, 3.45, 8.44], "O54": [8.42, 5.64, 0.22], "O55": [2.51, 6.45, 1.53], "O56": [10.79, 5.18, 8.13], "O57": [5.07, 7.06, 6.66], "O58": [4.27, 4.22, 5.29], "O59": [1.73, 2.42, 8.47], "O60": [4.15, 0.89, 0.37], "O61": [2.11, 7.94, 6.68], "O62": [3.02, 9.3, 0.65], "O63": [4.23, 1.31, 7.05], "Y64": [3.68, 6.21, 8.37], "Y65": [5.33, 0.02, 2.38], "Y66": [9.11, 1.6, 9.6], "Y67": [3.55, 0.23, 5.35], "Y68": [3.92, 8.02, 2.21], "Y69": [0.77, 7.26, 2.89], "Y70": [1.0, 4.16, 9.49], "Y71": [9.22, 10.59, 7.34], "Y72": [4.72, 9.48, 10.86], "Y73": [3.13, 3.23, 6.86], "Y74": [3.54, 4.79, 0.21], "Y75": [6.14, 3.82, 9.36], "Y76": [6.92, 7.51, 7.88], "Y77": [3.85, 8.34, 5.41], "Y78": [7.03, 8.42, 2.4], "Y79": [6.1, 5.54, 5.08], "Y80": [0.47, 6.19, 6.41], "Y81": [2.49, 9.68, 8.36], "Y82": [11.37, 10.82, 10.29], "Y83": [10.52, 1.73, 1.11], "Y84": [9.99, 10.01, 2.58], "Y85": [6.73, 6.69, 10.93], "Y86": [9.45, 4.77, 9.9], "Y87": [1.67, 7.62, 11.09], "Y88": [0.85, 0.73, 7.45], "Y89": [3.23, 1.34, 9.87], "Y90": [10.04, 7.06, 0.66], "Y91": [11.47, 1.03, 4.34], "Y92": [8.06, 10.09, 10.83], "Y93": [10.78, 4.19, 3.5], "Y94": [8.01, 1.88, 3.8], "Y95": [0.48, 9.55, 5.36], "Y96": [1.67, 10.49, 1.93], "Y97": [2.44, 1.93, 1.51], "Y98": [6.29, 1.05, 11.37], "Y99": [8.94, 4.13, 6.38], "Y100": [6.71, 10.37, 5.14], "Y101": [7.39, 3.91, 1.21], "Y102": [3.11, 4.91, 3.69], "Y103": [10.52, 7.62, 8.84], "Y104": [9.03, 7.47, 5.1], "Y105": [5.82, 0.15, 8.03], "Na106": [0.14, 9.97, 7.95]}}, "gap_in_hse06_ev": 5.15, "gap_in_r2scan_ev": 4.18, "levels": [{"charges": "+1/0", "above_valence_edge_in_hse06_ev": 4.8, "below_conduction_edge_in_hse06_ev": 0.35, "above_valence_edge_in_r2scan_ev": 3.98}], "vertical_levels": [{"from_charge": "0", "to_charge": "+1", "above_valence_edge_in_hse06_ev": 3.56, "below_conduction_edge_in_hse06_ev": 1.59}], "states_in_hse06": [{"charge": "+1", "unpaired_electrons": 0, "lowest_of_the_charges_tried_at_fermi_levels": "below 4.80 eV", "formation_energy_in_r2scan_ev": -1.12, "correction_included_in_hse06_ev": 0.15, "bonds_of_the_added_Na": "O at 2.10, O at 2.19, O at 2.30, O at 2.52, O at 2.59, O at 2.70 Å", "unpaired_electrons_tried_in_either_method": [0], "starts": {"HSE06": 1, "r²SCAN": 9}, "largest_force_ev_per_angstrom": 0.012, "relaxed_positions_of_atoms_that_moved_over_0.15_angstrom": {"O4": [9.83, 0.03, 11.43], "O5": [0.37, 8.9, 9.9], "O6": [5.4, 2.23, 9.5], "O9": [8.25, 2.58, 11.44], "O13": [0.27, 2.52, 2.57], "O14": [7.77, 0.15, 6.6], "O15": [8.4, 6.63, 9.43], "O16": [3.48, 3.68, 1.91], "O17": [2.48, 5.83, 10.15], "O18": [1.8, 11.37, 9.02], "O22": [2.08, 10.67, 6.26], "O25": [6.25, 10.95, 0.43], "O26": [9.0, 3.25, 2.56], "O27": [9.48, 9.58, 9.27], "O28": [1.14, 0.21, 0.52], "O29": [5.96, 0.48, 4.32], "O30": [7.61, 0.28, 9.63], "O31": [5.79, 4.58, 11.4], "O32": [7.38, 6.6, 3.83], "O34": [5.56, 6.3, 9.29], "O35": [4.73, 11.25, 9.38], "O37": [3.38, 8.54, 9.29], "O38": [5.29, 9.36, 3.42], "O42": [7.31, 3.57, 5.29], "O44": [7.73, 6.01, 6.68], "O45": [10.99, 8.03, 6.81], "O46": [4.85, 4.48, 7.5], "O47": [10.87, 3.06, 10.43], "O48": [2.41, 3.06, 11.05], "O49": [10.79, 0.35, 8.64], "O50": [9.56, 0.48, 2.99], "O53": [8.31, 3.41, 8.63], "O57": [5.13, 7.22, 6.63], "O58": [4.21, 3.89, 4.95], "O59": [1.89, 2.41, 8.44], "O60": [4.2, 1.05, 0.33], "O61": [2.24, 7.65, 6.53], "O63": [4.12, 1.11, 7.17], "Y64": [3.62, 6.44, 8.17], "Y65": [5.3, 0.19, 2.27], "Y66": [9.36, 1.62, 9.69], "Y67": [3.63, 0.31, 5.18], "Y75": [6.2, 4.19, 9.07], "Y77": [3.88, 8.31, 5.26], "Y78": [6.99, 8.22, 2.55], "Y79": [5.94, 5.34, 5.39], "Y81": [3.47, 10.29, 7.97], "Y83": [10.09, 1.78, 1.27], "Y86": [9.53, 4.74, 10.1], "Y88": [1.03, 0.69, 7.4], "Y94": [7.9, 1.92, 4.07], "Y95": [0.47, 9.58, 5.21], "Y97": [2.33, 1.95, 1.38], "Y98": [6.32, 1.24, 11.28], "Y99": [9.0, 4.16, 6.57], "Y103": [10.33, 7.58, 8.9], "Y105": [6.15, 0.72, 7.99], "Na106": [1.25, 8.93, 7.99]}}, {"charge": "0", "unpaired_electrons": 1, "carriers": "on or beside the defect", "lowest_of_the_charges_tried_at_fermi_levels": "above 4.80 eV", "formation_energy_in_r2scan_ev": 2.86, "bonds_of_the_added_Na": "O at 2.16, O at 2.23, O at 2.42, O at 2.46, Y at 2.67 Å", "atoms_with_most_spin": [{"atom": "Na106", "spin": 0.17}, {"atom": "Y103", "spin": 0.17, "from_the_added_atom_angstrom": 2.8, "bonds": "O at 2.24, O at 2.24, O at 2.25, O at 2.27, O at 2.33, O at 2.69 Å"}, {"atom": "Y80", "spin": 0.16, "from_the_added_atom_angstrom": 3.2, "bonds": "O at 2.17, O at 2.28, O at 2.30, O at 2.36, O at 2.36, O at 2.61 Å"}], "other_minima": [{"uncorrected_energy_over_this_in_hse06_ev": -0.24, "unpaired_electrons": 1, "carriers": "some trapped elsewhere in the film"}], "unpaired_electrons_tried_in_either_method": [1], "starts": {"HSE06": 2, "r²SCAN": 18}, "largest_force_ev_per_angstrom": 0.033, "relaxed_positions_of_atoms_that_moved_over_0.15_angstrom": {"O4": [9.82, 0.06, 11.41], "O5": [0.3, 8.97, 10.03], "O6": [5.38, 2.24, 9.53], "O8": [0.23, 8.64, 1.29], "O9": [8.26, 2.63, 11.42], "O13": [0.3, 2.54, 2.57], "O14": [7.8, 0.08, 6.67], "O15": [8.4, 6.58, 9.42], "O17": [2.56, 5.75, 10.19], "O18": [1.79, 11.4, 9.01], "O22": [2.07, 10.77, 6.25], "O25": [6.25, 10.94, 0.44], "O26": [9.05, 3.26, 2.54], "O27": [9.44, 9.56, 9.27], "O28": [1.12, 0.22, 0.55], "O29": [6.01, 0.5, 4.33], "O30": [7.57, 0.3, 9.7], "O31": [5.82, 4.58, 11.42], "O32": [7.38, 6.62, 3.84], "O34": [5.54, 6.29, 9.31], "O35": [4.72, 11.24, 9.35], "O37": [3.36, 8.55, 9.24], "O38": [5.3, 9.37, 3.4], "O40": [2.28, 8.84, 3.52], "O42": [7.32, 3.58, 5.24], "O43": [11.11, 6.22, 10.69], "O44": [7.7, 6.0, 6.68], "O45": [10.78, 8.25, 6.82], "O46": [4.86, 4.48, 7.51], "O47": [10.86, 3.01, 10.46], "O49": [10.77, 0.32, 8.61], "O50": [9.6, 0.49, 2.96], "O53": [8.26, 3.36, 8.61], "O56": [10.73, 5.01, 8.15], "O57": [5.05, 7.23, 6.66], "O58": [4.22, 3.89, 4.96], "O59": [1.89, 2.45, 8.45], "O60": [4.2, 1.03, 0.33], "O61": [2.02, 7.85, 6.25], "O63": [4.14, 1.14, 7.18], "Y64": [3.6, 6.44, 8.23], "Y65": [5.32, 0.16, 2.28], "Y66": [9.35, 1.59, 9.66], "Y67": [3.63, 0.35, 5.18], "Y71": [9.34, 10.52, 7.28], "Y75": [6.2, 4.19, 9.09], "Y77": [3.87, 8.33, 5.21], "Y78": [7.01, 8.25, 2.54], "Y79": [5.93, 5.34, 5.39], "Y81": [3.45, 10.31, 7.94], "Y83": [10.15, 1.81, 1.23], "Y86": [9.5, 4.69, 10.11], "Y88": [1.01, 0.72, 7.39], "Y94": [7.93, 1.93, 4.04], "Y98": [6.32, 1.26, 11.31], "Y99": [9.0, 4.16, 6.58], "Y103": [10.38, 7.55, 8.94], "Y105": [6.17, 0.72, 8.02], "Na106": [1.22, 8.85, 8.07]}}]}